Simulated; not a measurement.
{"formula": "SrMoO4", "space_group": "I4_1/a", "property": "shifts of the vibrations at Γ with pressure", "method": {"name": "harmonic modes at Γ, from force constants by perturbation theory in r²SCAN, in cells with 2% less and more volume, with the shape and atoms relaxed", "program": "The DFT code, with our own scripts for the modes and their slopes", "known_error": "In our tests on 14 insulators without moments, half of 62 measured slopes, all under 10 cm⁻¹ per GPa, were met within 0.4, and nine in ten within 1.1."}, "notes": ["A Grüneisen parameter is −d ln ν/d ln V, and a slope is that times the frequency over the bulk modulus, both at zero pressure and 0 K.", "In our tests, two codes' Grüneisen parameters differed by up to 0.15 for lines above 170 cm⁻¹, and mostly by up to 0.4 for those from 90 to 150, and none under 90 was compared. For a line near 90 cm⁻¹ that pressure softens fast, they were −5.9 and −4.4.", "Polar modes are taken at their transverse frequencies.", "The remaining notes are on the crystal's structure and ground state.", "In a wide-gap oxide of Ti, V, Nb, Ta, Mo or W, the gap in r²SCAN is typically 0 to 15% below the measured edge of absorption, by our tests."], "caution": "The crystal's structure or ground state is in some doubt; see the notes after the results.", "structure": {"origin_choice": 2, "cell": {"a": 5.411, "c": 11.987}, "sites": [["Sr", "4a", 0, 0.25, 0.125], ["Mo", "4b", 0, 0.25, 0.625], ["O", "16f", 0.138, 0.0137, 0.7065]], "relaxed_in": "r²SCAN", "starting_structure": "a measured one from the Crystallography Open Database"}, "values": {"highest_mode_slope_cm-1_per_GPa": 3.4, "highest_mode_gruneisen_parameter": 0.27, "least_gruneisen_parameter_of_modes_from_50_cm-1": -0.44, "modes": [{"frequency_cm-1": 96, "symmetry": "Bg", "allowed_in": "Raman", "gruneisen_parameter": -0.1, "slope_cm-1_per_GPa": -0.1, "kinetic_energy_and_motion": "Mo 63%, O 22%; shifts MoO₄ groups"}, {"frequency_cm-1": 189, "symmetry": "Ag", "allowed_in": "Raman", "gruneisen_parameter": 1.61, "slope_cm-1_per_GPa": 4.2, "kinetic_energy_and_motion": "O 100%; turns MoO₄ groups"}, {"frequency_cm-1": 265, "symmetry": "Au", "allowed_in": "infrared", "gruneisen_parameter": -0.44, "slope_cm-1_per_GPa": -1.6, "kinetic_energy_and_motion": "O 86%; bends MoO₄ groups"}, {"frequency_cm-1": 325, "symmetry": "Ag", "allowed_in": "Raman", "gruneisen_parameter": 0.68, "slope_cm-1_per_GPa": 3.1, "kinetic_energy_and_motion": "O 100%; bends MoO₄ groups"}, {"frequency_cm-1": 371, "symmetry": "Bg", "allowed_in": "Raman", "gruneisen_parameter": 0.55, "slope_cm-1_per_GPa": 2.8, "kinetic_energy_and_motion": "O 94%; bends MoO₄ groups"}, {"frequency_cm-1": 383, "symmetry": "Eg", "allowed_in": "Raman", "gruneisen_parameter": 0.67, "slope_cm-1_per_GPa": 3.5, "kinetic_energy_and_motion": "O 92%; bends MoO₄ groups"}, {"frequency_cm-1": 801, "symmetry": "Eg", "allowed_in": "Raman", "gruneisen_parameter": 0.33, "slope_cm-1_per_GPa": 3.6, "kinetic_energy_and_motion": "O 79%, Mo 21%; stretches Mo–O antisymmetrically"}, {"frequency_cm-1": 849, "symmetry": "Bg", "allowed_in": "Raman", "gruneisen_parameter": 0.25, "slope_cm-1_per_GPa": 2.9, "kinetic_energy_and_motion": "O 78%, Mo 22%; stretches Mo–O antisymmetrically"}, {"frequency_cm-1": 902, "symmetry": "Ag", "allowed_in": "Raman", "gruneisen_parameter": 0.24, "slope_cm-1_per_GPa": 3.0, "kinetic_energy_and_motion": "O 100%; stretches Mo–O symmetrically"}, {"frequency_cm-1": 902, "symmetry": "Bu", "allowed_in": "neither Raman nor infrared", "gruneisen_parameter": 0.27, "slope_cm-1_per_GPa": 3.4, "kinetic_energy_and_motion": "O 100%; stretches Mo–O symmetrically"}], "other_modes_as_cm-1_and_gruneisen_parameter": [[115, 1.1], [130, 0.2], [141, 2.6], [153, 2.6], [164, 2.6], [165, 2.7], [237, 0.43], [238, 2.15], [319, 0.54], [330, 0.84], [400, 1.11], [402, 0.9], [794, 0.25], [811, 0.28]], "bulk_modulus_GPa": 73, "percent_change_of_axes_for_1_percent_of_volume": {"a": 0.29, "c": 0.42}}, "measured": ["The measured highest Raman-active phonon that isn't an LO mode is 888 cm⁻¹, by Raman scattering, on a single crystal (Frank et al., Crystals, 2019).", "A measured frequency includes anharmonicity, which a harmonic one leaves out, and a mode that the measurement doesn't see can lie higher.", "Measured: bulk modulus 73 GPa.", "Measured: bulk modulus 73 GPa (from elastic constants compiled in Landolt-Börnstein)."], "ground_state": {"method": "r²SCAN", "program": "dft", "energy_above_hull_meV_per_atom": 0, "magnetic_order": "none"}, "notes_on_the_results": {"notes": ["A separate calculation of its harmonic spectrum, by frozen waves, found no imaginary mode at its own wavevectors.", "The remaining notes are on the crystal's structure and ground state.", "Learned potentials relaxed some other structures of this formula and put them higher, and DFT didn't calculate them, so one may still be lower."]}, "run_times": {"this_property": ["r²SCAN relaxation in a fixed cell, 5 runs (12 atoms, 200 k-points): from 4 s (1 step) to 16 s (4 steps) on 16 vCPUs, summing to 45 s.", "r²SCAN DFPT Γ-point phonons with their ground state, 3 runs (12 atoms, 75 k-points): 54 s to 2.0 min each on 16 vCPUs, summing to 4.4 min.", "Together these used 83 vCPU-minutes."]}}